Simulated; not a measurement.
{"formula": "PdReCl6", "space_group": "C2/m", "property": "effective masses", "method": {"name": "r²SCAN+rVV10 without spin–orbit coupling or phonons, as the bare bands' conductivity masses, averaged over each edge's carriers at 300 K", "program": "The DFT code and BoltzTraP2 26.3.1", "known_error": "We have no test on magnets or on bands as narrow as its holes', whose masses depend strongly on the functional, and whose real carriers often hop as small polarons."}, "notes": ["A carrier's mass is the harmonic mean over directions.", "The distance to the next band is the least at one k-point, among the states within 0.1 eV of the edge.", "Spin–orbit coupling on its heavy atoms can change the masses markedly.", "The moments are held in their order, which a real crystal may have lost at 300 K. Another order, even of nearly the same energy, can halve or double a heavy mass.", "Values are capped at 50 mₑ. A heavier mass is only rough, and the interpolation's noise can make it far too light.", "The remaining notes are on the crystal's structure and ground state.", "Without a U, the gap in r²SCAN+rVV10 of a compound with moments on an open d shell can be several times too narrow.", "The magnetic orders were compared without spin–orbit coupling, which is strong on Re, and can change which is lowest.", "r²SCAN+rVV10 can choose the wrong magnetic order, or give one to a crystal that really has none."], "caution": "Some of these results are doubtful; see the notes after them.", "structure": {"cell": {"a": 6.394, "b": 10.206, "c": 6.836, "beta": 121.71}, "sites": [["Pd", "2a", 0, 0, 0], ["Re", "2c", 0, 0, 0.5], ["Cl", "4i", 0.4252, 0, 0.7141], ["Cl", "8j", 0.0057, 0.1595, 0.2458]], "relaxed_in": "r²SCAN+rVV10", "starting_structure": "a calculated one from the Alexandria database"}, "values": {"electron_mass_mₑ": 2.2, "electron_masses_by_direction_mₑ": {"along c": 0.79, "along b": 8.8, "normal to the bc plane": "over 50"}, "electron_density_of_states_mass_mₑ": 5.0, "effective_density_of_conduction_states_at_300_K_per_cm3": 2.8e+20, "distance_to_the_next_conduction_band_of_its_spin_eV": 0.0, "hole_mass_mₑ": 3.2, "hole_masses_by_direction_mₑ": {"along c": 1.7, "normal to the bc plane": 3.0, "along b": "over 50"}, "hole_density_of_states_mass_mₑ": 5.8, "effective_density_of_valence_states_at_300_K_per_cm3": 3.5e+20, "distance_to_the_next_valence_band_of_its_spin_eV": 0.02}, "ground_state": {"method": "r²SCAN+rVV10", "program": "dft", "energy_above_hull_meV_per_atom": 43, "magnetic_order": "antiferromagnetic"}, "notes_on_the_results": {"notes": ["Electrons: 0.79 mₑ along c, 8.77 along b and 66 normal to the bc plane, with a harmonic mean of 2.16. Their density-of-states mass, with all bands and valleys, is 5.04 mₑ. At the edge's own wavevector, the next band of its spin lies 0.07 eV higher. Among the states within 0.1 eV of the edge, that vertical distance falls to zero.", "Holes: 1.70 mₑ along c, 3.03 normal to the bc plane and 160 along b, with a harmonic mean of 3.25. Their density-of-states mass, with all bands and valleys, is 5.83 mₑ. At the edge's own wavevector, the next band of its spin lies 0.10 eV lower. Among the states within 0.1 eV of the edge, that vertical distance falls to about 0.02 eV.", "The gap of these bands, 0.53 eV, is well under HSE06's, 1.71, so their edges may be other states than the real ones, or have other shapes.", "The magnetic cell is twice as large as the crystal's primitive cell. That folds the bands, so the next band can be the same one, brought from another wavevector.", "The remaining notes are on the crystal's structure and ground state.", "The crystal's relaxation moved far from the starting structure."]}, "run_times": {"this_property": ["r²SCAN+rVV10 single point with band energies, 5 runs (16 atoms, 108 k-points, spin-polarised): from 14 s (bands at 71 k-points) to 28 s (bands at 320 k-points) on 16 vCPUs (AMD EPYC), summing to 2.0 min.", "BoltzTraP2, band interpolation and Boltzmann transport (16 atoms, 10 bands, 602 irreducible k-points): 7 s on 4 vCPUs (Intel Xeon).", "Together these used 32 vCPU-minutes."]}}